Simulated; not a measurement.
{"formula": "La6FeGe2", "space_group": "P-62m", "property": "altermagnetism and spin splitting", "method": {"name": "r²SCAN", "program": "dft", "known_error": "Its classing of a given order agreed with a second analysis for all 137 antiferromagnets in our tests, so it is as sure as the calculated order and structure."}, "notes": ["The remaining notes are on the crystal's structure and ground state.", "r²SCAN puts the magnetic metals Cr, Fe and Co too low in energy beside many of their compounds, so one that has been made can seem unstable, most of all where that element is among its competing phases.", "r²SCAN can give a metal moments that are too large, or that the real one lacks, and can choose the wrong order."], "caution": "The crystal's structure or ground state is in some doubt; see the notes after the results.", "structure": {"cell": {"a": 8.059, "c": 4.614}, "sites": [["La", "3f", 0.4322, 0, 0], ["La", "3g", 0.7702, 0, 0.5], ["Fe", "1a", 0, 0, 0], ["Ge", "2d", "1/3", "2/3", 0.5]], "relaxed_in": "r²SCAN", "starting_structure": "a calculated one from the Alexandria database"}, "values": {"is_altermagnet": false, "largest_spin_moment_within_a_sphere_μB": 2.7}, "ground_state": {"method": "r²SCAN", "program": "dft", "energy_above_hull_meV_per_atom": 51, "magnetic_order": "antiferromagnetic"}, "notes_on_the_results": {"notes": ["In the calculated order, spins are opposed in all of the Fe–Fe pairs at 4.61 Å. The real crystal's pattern can be another.", "It isn't an altermagnet, since a translation takes one spin's atoms to the other's, which makes the two spins' bands the same at every k-point. None of the orders that were searched is one.", "The remaining notes are on the crystal's structure and ground state.", "In its magnetic order, a distortion shifts atoms by up to 0.02 Å, which is averaged out in the structure that is given."]}}